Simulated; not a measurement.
{"material": "amorphous Ta₀.₆Ga₀.₄O₂.₁ on Si", "family": "amorphous insulators on silicon, germanium and other cubic channels", "design": {"channel": "Si", "host": "Ta", "guest": "Ga", "share": 0.4, "nitrogen": 0}, "what": "band alignment of amorphous Ta₀.₆Ga₀.₄O₂.₁ and Si(001), as the mean of 10 stacks", "method": "A stack is periodic, with two abrupt interfaces on Si(001), and has no native oxide, interlayer, hydrogen or fixed charge. The insulator has just enough extra anions to take the electrons of the faces' cut bonds. The insulator was melted and quenched between the faces by the learned potential PET-MAD, with every mass set to 25 u, under restraints that keep the channel whole, its back bonds free of anions, the anions apart and the film unpolarised. Then r²SCAN relaxed it for up to about eight steps at one k-point, with the channel's inner planes held, and lined up the two sides by the potentials at their atoms. The insulator's edges are medians over 6 cells of the glass alone, which PET-MAD quenched and r²SCAN relaxed. They are from PBE0 with 1/ε∞ of exact exchange, in one snapshot of PET-MAD's zero-point and 300 K vibrations. The channel's edges are HSE06's at r²SCAN's lattice, with the valence edge raised as spin–orbit coupling raises r²SCAN's. The code is our DFT code, but for the channel's lattice and spin–orbit shift and the glass's ε∞, which are VASP's. The optical permittivity is from r²SCAN in VASP.", "check_against_measurements": {"summary": "This method failed its check, against internal photoemission from one group on 12 channels and photoemission from seven groups on silicon. Between channels, a change in the insulator's conduction edge over the channel's valence edge was 0.68 eV off (root mean square), where 0.5 was allowed and predicting no change gives 0.70. A change of insulator was 0.69 eV off for electrons, against 0.64, and 0.87 for holes, against 0.92. Without silica, both were about twice as far off as predicting no change. Against internal photoemission, the conduction edges of insulators other than silica lay 0.5 eV too low on silicon, on average, and 0.5 eV too high on germanium. Barriers for holes were 0.7 eV too high on average, and Al₂O₃'s and HfO₂'s on silicon 0.9 to 2.3 eV too high. Nine of the alloy channels weren't compared, SiGe among them. The channel's gap, which the barrier for electrons subtracts, is unchecked, as are the density, the permittivity and the bonds.", "properties": {}}, "caveats": ["The potential feels no long-range field, and it sets where the ions near the interface end up, and so the interface's dipole. Melting eight pairs again in r²SCAN moved their mean barriers by up to 0.7 eV, and the standard errors leave that out.", "A stack has a gap if r²SCAN gives it over 0.3 eV at its one k-point. The others are averaged in, and the mean is unsound if they are the majority.", "By our own rule, a cell is partly crystallised if its cations' strongest Bragg peak is over half a perfect crystal's. Glassy ones have 0.15 to 0.4 of it, and some lie between.", "The hybrid's gaps of these glasses can miss those of real films by about 2 eV either way. Silica's is 9.9 eV against a measured 8.9 (Afanas'ev and Stesmans, 2000)."], "against_photoemission": "This very pair wasn't compared. In the check's Ta₂O₅ on Si, the barrier for holes is 0.53 eV above one group's measured value. This design may miss by another amount.", "percent_of_stacks_with_a_gap": 80.0, "channel_gap_ev": 1.117, "values": {"electron_barrier_ev": 0.589, "hole_barrier_ev": 4.351, "insulator_gap_ev": 6.057, "density_g_cm3": 6.001, "optical_permittivity": 3.448}, "standard_errors_of_sampling": {"electron_barrier_ev": 0.114, "hole_barrier_ev": 0.105, "insulator_gap_ev": 0.147, "density_g_cm3": 0.095, "optical_permittivity": 0.071}, "standard_deviation_between_stacks_ev": 0.228, "with_the_glass_edges_from": {"r2scan": {"electron_barrier_ev": -0.123, "hole_barrier_ev": 3.133}, "hse06": {"electron_barrier_ev": 0.264, "hole_barrier_ev": 3.853}, "dielectric_dependent_pbe0_at_rest": {"electron_barrier_ev": 0.717, "hole_barrier_ev": 4.531}}, "partly_crystallised_but_counted_with_the_rest": {"stacks": "0 of 10", "cells_of_the_glass": "0 of 6"}, "definitions": "The barrier for holes is the channel's valence edge less the insulator's, and that for electrons is the insulator's conduction edge less the channel's. By our own rule, the glass's valence edge passes over one filled level for every 20 anions, which in oxides usually puts it 0.2 to 0.7 eV under the highest, and with nitrogen can put it further. Its conduction edge passes over up to as many empty levels that are spread over fewer than ten atoms.", "run_times": ["r²SCAN and HSE06 on the channel's crystal in our DFT code (8 atoms): 26 s on 16 vCPUs (Intel Xeon).", "melt, quench and vibrations of the glass with PET-MAD, 6 runs (105 atoms): 2,636 to 2,889 s each on 4 vCPUs (AMD EPYC).", "r²SCAN relaxation of the glass in our DFT code, 6 runs (105 atoms): 192 to 932 s each on 16 vCPUs (AMD EPYC, Intel Xeon).", "levels of the glass in our DFT code, once with HSE06 and twice with dielectric-dependent PBE0, 6 runs (105 atoms): 303 to 545 s each on 16 vCPUs (AMD EPYC, Intel Xeon).", "melt and quench of the insulator on the channel with PET-MAD, 10 runs (222 atoms): 634 to 1,440 s each on 16 vCPUs (AMD EPYC, Intel Xeon).", "r²SCAN relaxation of the stack in our DFT code, 10 runs (222 atoms): 136 to 588 s each on 16 vCPUs (AMD EPYC, Intel Xeon)."]}